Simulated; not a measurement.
{"formula": "Ta2Mn21C6", "space_group": "Fmm2", "property": "magnetic ground state among collinear orders", "method": {"name": "r²SCAN", "program": "dft", "known_error": "On metals of V to Ni other than oxides and halides in our tests, it told rightly whether a magnet has a net moment or is an antiferromagnet in 82 of 96, made strong magnets' net moments 14% too large on average, and gave moments to 13 of 22 that have no magnetic order. Its competing phases and elements may have used any of our builds. Put on one zero, their energies agreed within 0.13 meV per atom in nine of ten, but about one magnetic run in fifty ended in another state."}, "notes": ["The moments are spins alone, and a site's is that within a sphere whose radius is about 0.4 of its atom's shortest bond.", "A label such as Mn1 counts that element's sites, in the structure's order.", "The values with spin–orbit coupling rest on a further run, with no atom moved and the spins started along c. All the others leave it out.", "The polarisation is averaged over about 0.1 eV.", "Moments that are too large can reverse the polarisation's sign, as they do in iron.", "In our tests r²SCAN made most magnetic metals' net moments too large, a few by over half. A weak moment can be several times too large, and even a large one may not be real.", "r²SCAN's large moments on Mn made several metals' volumes over 5% too large in our tests."], "caution": "Some of these results are doubtful; see the notes after them.", "values": {"magnetic_order": "ferrimagnetic", "kind_of_order_is_decided_in_this_method": false, "net_moment_μB_per_formula_unit": 28.16, "magnetisation_T": 1.05, "site_moments_μB": {"Ta": -0.49, "Mn1": -3.49, "Mn7": 1.75, "Mn6": 1.36, "Mn3": 2.67, "Mn2": -3.17, "Mn5": 2.82, "Mn4": 2.5, "Mn8": 2.67, "C4": -0.24, "C3": -0.19, "C2": -0.26, "C1": -0.15}, "spin_polarisation_at_fermi_level_percent": 8, "with_spin_orbit": {"sizes_of_spin_moments_μB": {"Ta": 0.48, "Mn": {"from": 1.36, "to": 3.48}, "C": {"from": 0.14, "to": 0.26}}, "net_spin_moment_μB_per_formula_unit": 28.14}, "without_it_on_the_same_k_points": {"sizes_of_spin_moments_μB": {"Ta": 0.49, "Mn": {"from": 1.36, "to": 3.49}, "C": {"from": 0.14, "to": 0.26}}, "net_spin_moment_μB_per_formula_unit": 28.16}, "list_of_orders": [{"order": "spins opposed in none of the bridged Mn–Mn pairs at 2.44 Å, 5/6 of the other Mn–Mn pairs at 2.45 Å and 2/3 of the bridged Mn–Mn pairs at 2.61 Å", "energy_meV_per_magnetic_atom": -46}, {"order": "the ground state's order (spins opposed in none of the bridged Mn–Mn pairs at 2.44 Å, 1/3 of the other Mn–Mn pairs at 2.45 Å and 1/3 of the bridged Mn–Mn pairs at 2.61 Å)", "energy_meV_per_magnetic_atom": -41}, {"order": "spins opposed in none of the bridged Mn–Mn pairs at 2.44 Å, half of the other Mn–Mn pairs at 2.45 Å and half of the bridged Mn–Mn pairs at 2.61 Å", "energy_meV_per_magnetic_atom": -39}, {"order": "spins opposed in all of the bridged Mn–Mn pairs at 2.44 Å, all of the other Mn–Mn pairs at 2.45 Å and half of the bridged Mn–Mn pairs at 2.61 Å", "energy_meV_per_magnetic_atom": -38}, {"order": "parallel spins on Mn with Ta opposed", "energy_meV_per_magnetic_atom": 0}]}, "structure": {"cell": {"a": 10.674, "b": 10.841, "c": 10.812}, "sites": [["Ta", "8b", 0.25, 0.25, 0], ["Mn", "4a", 0, 0, 0.2386], ["Mn", "8c", 0, 0.1732, 0.4178], ["Mn", "8c", 0, 0.1766, 0.0734], ["Mn", "8d", 0.1613, 0, 0.4184], ["Mn", "8d", 0.1681, 0, 0.0748], ["Mn", "16e", 0.1159, 0.1109, 0.6341], ["Mn", "16e", 0.1167, 0.1116, 0.858], ["Mn", "16e", 0.1662, 0.1701, 0.2513], ["C", "4a", 0, 0, 0.539], ["C", "4a", 0, 0, 0.9602], ["C", "8c", 0, 0.2132, 0.7388], ["C", "8d", 0.2262, 0, 0.7464]], "relaxed_in": "r²SCAN", "starting_structure": "a calculated one from the Alexandria database"}, "ground_state": {"method": "r²SCAN", "program": "dft", "energy_above_hull_meV_per_atom": 140}, "notes_on_the_results": {"notes": ["By their coarse meshes of k-points, the list's energies can be several meV off.", "The crystal's relaxation began in space group Fm-3m with 29 atoms in the primitive cell, and didn't keep that symmetry.", "The magnetic order is undecided, since the runs disagree on how the lowest states rank. One of them has a net moment of 25.5 μB per formula unit, and the values are for another. Spins are opposed in all of the Mn2–Mn3 pairs at 2.34 Å and in none of the Mn6–Mn6 pairs at 2.40 Å.", "This is the lowest state found from 87 collinear starts. The list's distances and energies, per Mn, are from rougher runs with fewer k-points, on the structure relaxed from parallel spins. With the two compared states relaxed and with the full k-points, this state lies 64 meV per Mn below the state whose large Mn spins are parallel. The order that is lowest in the list ends 2.7 meV per Mn above this one. The list leaves out further states, from −38 up."]}}